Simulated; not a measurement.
{"formula": "Sr2Pt4Ga3Bi", "space_group": "P-4m2", "property": "optical response and colour of a metal", "method": {"name": "r²SCAN", "program": "dft", "known_error": "In our tests on 21 metals, its reflectance near 633 nm missed the measured one by 4 percentage points in the median, but by 19 to 28 in copper, TiN and AuAl₂, and in an earlier test by 38 in VN."}, "notes": ["The spectrum is that of independent particles, without local fields or spin–orbit coupling. The free electrons' damping isn't calculated, but taken as 0.1 eV. The transitions between bands are smeared by 0.1 eV, and their lifetimes, which would smooth peaks and dips, are left out.", "A reflectance is a flat surface's at normal incidence, and the colour is that of its mirror reflection in daylight. They and ε are means over polarisations. The film is free-standing and has that mean ε, and the sunlight is AM1.5G. The sphere is far smaller than the wavelength, and a value for a range is a mean over photon energy.", "The lowest plasmon is taken as the first energy at which ε₁ rises through zero with an ε₂ under 2, or under 5 if that zero is sharp. The strongest peak of energy loss can lie far higher. Over 8 eV ε₁ often grazes zero, so the plasmon can be many eV wide, and another zero could have counted. Its energy hasn't been tested against measurement."], "values": {"unscreened_plasma_energy_of_free_electrons_eV": 4.23, "least_unscreened_plasma_energy_over_polarisations_eV": 2.31, "polarisation_of_plasmon_and_onset": "across c", "lowest_plasmon_eV": 12.42, "interband_onset_eV": null, "reflectance_percent": {"450 nm": 49, "550 nm": 63, "633 nm": 67, "650 nm": 66}, "permittivity_at_633_nm": {"ε1": -11, "ε2": 17}, "interband_ε2": {"0.5 eV": 88, "0.75 eV": 54, "1 eV": 37, "1.25 eV": 28, "1.5 eV": 25, "2 eV": 16, "3 eV": 7.5, "5 eV": 6.6}, "plasmonic_quality_−ε1/ε2_at_633_nm": 0.67, "colour_CIELAB": {"L*": 84, "a*": 0, "b*": 12, "C*": 12}, "sunlight_absorbed_by_an_opaque_piece_percent": 35, "daylight_through_a_10_nm_film_percent": 33, "width_of_hyperbolic_range_eV": 0.0, "absorption_of_a_small_sphere_in_water_um2_per_um3": {"400 to 700 nm": 27, "700 to 1350 nm": 4.5}, "mean_interband_ε2_from_800_to_2500_nm": 42}, "structure": {"cell": {"a": 4.518, "c": 10.359}, "sites": [["Sr", "2g", 0, 0.5, 0.2363], ["Pt", "1a", 0, 0, 0], ["Pt", "1b", 0.5, 0.5, 0], ["Pt", "2g", 0, 0.5, 0.6463], ["Ga", "1c", 0.5, 0.5, 0.5], ["Ga", "2g", 0, 0.5, 0.8862], ["Bi", "1d", 0, 0, 0.5]], "relaxed_in": "r²SCAN", "starting_structure": "a calculated one from the Alexandria database"}, "ground_state": {"method": "r²SCAN", "program": "dft", "energy_above_hull_meV_per_atom": 85, "magnetic_order": "none"}, "notes_on_the_results": {"notes": ["The free electrons' plasma energy is 4.23 eV (4.9 across c and 2.3 along c). The plasmon is given for light polarised across c, where the crystal conducts best. That polarisation's ε₁ first rises through zero at 4.11 eV, but with an ε₂ of 5.2 that is too damped to count as a plasmon. The lowest zero that is sharp, or has little loss, is the plasmon at 12.42 eV.", "Up to 8 eV, the mean ε₂ of the transitions between bands has a local peak of 7.2 at 5.2 eV. For light polarised across c, the ε₂ of the transitions between bands is already over 1 at 0.3 eV, the lowest energy that is looked at, so no onset is given. A clear window, in which it stays under 1 just above the plasmon, is looked for only where the plasmon lies under 5 eV.", "At 633 nm, depending on the polarisation, it reflects 65% across c and 70% along c, a contrast of 4 points by the unrounded values.", "The absorption of a small sphere of it in water has no strong, clear peak between 0.5 and 5 eV. The sphere's plasmon needs ε₁ near −3.5 and a small ε₂.", "From 0.3 eV, the lowest energy that is looked at, to 1.48 eV, ε₁ is negative for one polarisation and positive for another, and that is the widest of several such stretches. But to count as hyperbolic it has to be larger in size than ε₂ in both, and no such range is 0.05 eV wide. Within that stretch it comes nearest at 0.76 eV, where ε is −49 + 60i across c and 10 + 51i along c."]}, "run_times": {"this_property": ["r²SCAN single point with independent-particle optics (10 atoms, 294 k-points, 147-point k-mesh for the optics, 167 bands, k·p interpolation between the k-points): 3.2 min on 4 vCPUs (Intel Xeon)."]}}